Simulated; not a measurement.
{"formula": "Y4ScAl5", "space_group": "P4/mmm", "property": "electric field gradients and quadrupole couplings", "method": {"name": "r²SCAN", "program": "dft", "known_error": "In our tests on 74 crystals, 83 quadrupole couplings of various elements lay typically 10% from the measured ones, and within 25% four times in five, though small ones can be far off."}, "notes": ["The gradients are for atoms at rest. Vzz is the tensor's principal value of largest size. A coupling is the size of eQVzz/h, for the isotope's tabulated quadrupole moment Q (Stone, IAEA, INDC(NDS)-0833, 2021). A site's number counts its element's sites in the structure's order."], "caution": "Some of these results are doubtful; see the notes after them.", "structure": {"cell": {"a": 3.543, "c": 17.933}, "sites": [["Y", "2g", 0, 0, 0.1906], ["Y", "2g", 0, 0, 0.3966], ["Sc", "1a", 0, 0, 0], ["Al", "1d", 0.5, 0.5, 0.5], ["Al", "2h", 0.5, 0.5, 0.0853], ["Al", "2h", 0.5, 0.5, 0.2933]], "relaxed_in": "r²SCAN", "starting_structure": "a calculated one from the Alexandria database"}, "values": {"sites": {"Y1": {"Vzz_1e21_V_per_m2": -0.88, "asymmetry": 0.0}, "Y2": {"Vzz_1e21_V_per_m2": -0.19, "asymmetry": 0.0}, "Sc": {"Vzz_1e21_V_per_m2": 0.57, "asymmetry": 0.0, "isotope": "45Sc", "quadrupole_coupling_size_MHz": 3.05, "highest_NQR_line_MHz": 0.654}, "Al1": {"Vzz_1e21_V_per_m2": -0.3, "asymmetry": 0.0, "Vzz_axis": "along c", "isotope": "27Al", "quadrupole_coupling_size_MHz": 1.05, "highest_NQR_line_MHz": 0.314}, "Al2": {"Vzz_1e21_V_per_m2": -0.05, "asymmetry": 0.0, "Vzz_axis": "along c (towards a neighbouring Al)", "isotope": "27Al", "quadrupole_coupling_size_MHz": 0.18, "highest_NQR_line_MHz": 0.054}, "Al3": {"Vzz_1e21_V_per_m2": -0.34, "asymmetry": 0.0, "Vzz_axis": "along c", "isotope": "27Al", "quadrupole_coupling_size_MHz": 1.2, "highest_NQR_line_MHz": 0.36}}}, "ground_state": {"method": "r²SCAN", "program": "dft", "energy_above_hull_meV_per_atom": 43, "magnetic_order": "none"}, "notes_on_the_results": {"notes": ["By Löwdin's projections, Al1's p orbital along the axis of Vzz holds 0.78 electrons, and the two across it 0.76 each on average; Al2's p orbital along the axis of Vzz holds 0.79 electrons, and the two across it 0.81 each on average; Al3's p orbital along the axis of Vzz holds 0.79 electrons, and the two across it 0.76 each on average. These counts move charge from anions to cations, so they compare only between sites with like neighbours, and to about 0.03 electron. In our tests an imbalance of under 0.2 electron followed the gradient poorly.", "At Y1, Y2 and Sc, a coarser mesh of k-points may change the gradient by up to a quarter, or by 0.04 × 10²¹ V/m² where it is small."]}, "run_times": {"this_property": ["r²SCAN single point with electric field gradients, 2 runs (10 atoms): 8 s (1,734 k-points) and 8 s (900 k-points) on 16 vCPUs (AMD EPYC).", "r²SCAN single point (10 atoms, 392 k-points): 15 s on 4 vCPUs (AMD EPYC).", "Together these used 5.3 vCPU-minutes."]}}